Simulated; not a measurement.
{"formula": "Si5O(PO4)6", "space_group": "R-3", "property": "point defect", "of": {"defect": "S on O's site", "site": ["O", "18f", 0.0206, 0.8188, 0.4101]}, "method": {"name": "HSE06 supercell at one k-point, with the atoms held where r²SCAN left them after a search in PBEsol, and corrected for its size", "program": "VASP 6.6.1, with our DFT code for the band gap and the permittivities, and pydefect 0.10.1 for the correction"}, "notes": ["An electron that might trap itself beside it wasn't sought. Only the nearest neighbours are listed, so longer bonds may be left out.", "The remaining notes are on the crystal's structure and ground state.", "The gap in r²SCAN is typically 20 to 30% too narrow, by our tests."], "caution": "Some of these results are doubtful; see the notes after them.", "structure": {"cell": {"a": 7.868, "c": 24.196}, "sites": [["Si", "3a", 0, 0, 0], ["Si", "6c", 0, 0, 0.1799], ["Si", "6c", 0, 0, 0.4342], ["P", "18f", 0.0191, 0.2856, 0.9075], ["O", "3b", 0, 0, 0.5], ["O", "18f", 0.0206, 0.8188, 0.4101], ["O", "18f", 0.0647, 0.2092, 0.9593], ["O", "18f", 0.0804, 0.8742, 0.7783], ["O", "18f", 0.0828, 0.87, 0.1374]], "relaxed_in": "r²SCAN", "starting_structure": "a calculated one from the Materials Project"}, "values": {"host_band_gap_eV": 7.84, "stable_charges": null, "transition_levels": [{"charges": "+1/0", "above_valence_band_eV": 0.83, "below_conduction_band_eV": 7.01}, {"charges": "0/-2", "above_valence_band_eV": null, "below_conduction_band_eV": null}]}, "ground_state": {"method": "r²SCAN", "program": "our DFT code", "energy_above_hull_meV_per_atom": 0, "magnetic_order": "none"}, "notes_on_the_results": {"notes": ["Charges from +2 to −2 were calculated, in a supercell of 108 atoms whose images lie 9.3 Å apart. There, at one mean-value k-point, away from Γ, VASP relaxed 19 defect structures with PBEsol, and then, with r²SCAN, the best at each charge that the defect held. A relaxation stops, often at its first step in the second functional, once it is predicted to gain under 4 meV more in the first or 8 meV in the second, and that gain is counted. One that runs out of steps may have up to 50 meV left. The size correction (after Kumagai and Oba) uses a static permittivity of 5.0 to 5.4 by axis. Of three sites it is on the one that is lowest at a charge of 0, by 0.59 and 0.65 eV in PBEsol. Its other charges were started only there, and on another site its levels may differ. Of the five sites that O has, only three were calculated.", "VASP then ran HSE06 on four of the defect's structures and on the perfect cell, with the atoms held. Those are the states that were stable in r²SCAN or might become so, and the hybrid hasn't tested any other charge. The valence-band top is the perfect cell's highest level, moved by r²SCAN's step from its k-point to the true top, and the gap of 7.8 eV is HSE06's by our DFT code.", "The study in r²SCAN has these doubts. At a charge of −2, but for the move of the conduction-band bottom to HSE06's, electrons are bound hardly more deeply than in the perfect crystal, if at all, and may lie on the host. So that charge isn't counted. Whether a charge more negative than 0 is stable isn't known, since that turns on an energy that this method can't give. The hybrid ran only on its structures, so a level beside a charge of −2 isn't settled here either.", "As the Fermi level rises through the gap, the defect's charge seems to go from +1 to 0, then −2. (+1/0) lies 0.83 eV above the valence-band top and 7.01 eV below the conduction-band bottom. (0/−2) isn't settled, and came out 6.36 eV above the valence-band top and 1.49 eV below the conduction-band bottom. It takes more than one electron at once (negative U), and there the charge −1 lies 0.33 eV higher.", "Counting from the valence-band top, the study from r²SCAN's energies, in the same gap, has (+1/0) at 0.97 eV; (0/−2) at 6.33 eV. Not all of that study's levels are settled.", "At a charge of 0, it has 1 P at 2.07 Å and 1 Si at 2.08 Å, where O had 1 P at 1.57 Å and 1 Si at 1.62 Å, and lies 0.8 Å off the site. At a charge of +1, with one unpaired electron and 79% of the atoms' spin on one S, it has 1 P at 2.13 Å and 1 Si at 2.18 Å, where O had 1 P at 1.57 Å and 1 Si at 1.62 Å, and lies 0.7 Å off the site. At a charge of −2, it has 1 Si at 2.02 Å, where O had 1 P at 1.57 Å and 1 Si at 1.62 Å (of which 1 P is now 2.78 Å away), and lies 1.7 Å off the site.", "In the study in r²SCAN, the last hole at a charge of +1 is bound hardly more deeply, if at all, than one that traps itself in the perfect crystal, which gains 0.84 eV with its self-interaction avoided. So it may belong or pass to the host, and that charge may not be stable. HSE06 often makes so wide a gap too narrow, by a few tenths of an eV or, in the widest, by over 2 eV, so levels may lie further from one edge or both than is given, and one just inside the true gap may be missed."], "on_the_method": {"known_error": "This sort of defect wasn't checked systematically, but donors' levels deeper than 0.1 eV were 0.3 eV from measured ones on average, and anion vacancies' 0.5 eV."}}, "run_times": {"this_property": ["Our DFT code, r²SCAN single point (36 atoms, 25 k-points): 10 s on 4 vCPUs (AMD EPYC).", "Our DFT code, HSE06 single point with band energies (36 atoms, 16 k-points, bands at 1 k-point): 66 s on 16 vCPUs (AMD EPYC).", "Our DFT code, r²SCAN single point with band energies (36 atoms, 4×4×4 k-mesh, bands at 4 k-points): 8 s on 16 vCPUs (AMD EPYC).", "Our DFT code, r²SCAN DFPT Γ-point phonons, permittivity and Born charges with their ground state (36 atoms, 25 k-points, further k-points of its own for the field's response): 82 s on 16 vCPUs (AMD EPYC).", "pydefect, finite-size charge corrections, 20 runs: 2 to 3 s each on 4 vCPUs (AMD EPYC), summing to 52 s.", "Its runs, timed or not, include those on the perfect crystal, and the semilocal search for the defect's structures."]}}